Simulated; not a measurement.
{"material": "amorphous Ge₆₀Ta₄₀ oxide", "family": "optical oxide films and glasses", "design": {"base": "Ge", "second": "Ta", "second_percent": 40, "third": null, "third_percent": 0, "fourth": null, "fourth_percent": 0}, "nominal_atomic_percent": {"Ge": 18.75, "O": 68.75, "Ta": 12.5}, "method": "One cell of this glass, which learned potentials quenched from the melt and DFT then relaxed. One cell's values scatter about the glass's. Springs kept the hot anions from pairing. So fast a quench leaves more disorder than a real glass has, and the composition may really crystallise or unmix. VASP then calculated the cells in r²SCAN+rVV10 at one k-point, without spin. A cell counts as relaxed if no force is over 0.15 eV/Å. A learned potential proposes how the ions follow a strain or a field, and directions in which it slides are pinned. That can leave one cell's modulus a fifth too high. The moduli are Voigt's averages, an upper bound. Neighbours are counted within 1.32 times the cation's usual distance to its three nearest anions, and their means are over the cations. The mean bond length averages each kind of bond's median. The formation energy is from the elements' crystals and molecules, whose runs had their own cutoff and k-meshes, with no correction. The electrons' responses are plain r²SCAN's. The spectrum is of independent electrons on a finer mesh, with the empty bands raised by HSE06's shift. Tauc's line is fitted where α is 30,000 to 200,000 per cm, and no gap is given where it ends well below the cells' lowest transitions. The index is at 633 nm, from ε∞ in a finite field, with that spectrum's dispersion.", "check_against_measurements": {"summary": "Against measurements on dense films and bulk glasses of oxides and oxynitrides, this method's mean error, and its root-mean-square error in a change, were: density 1% low and 5% (45 cases); Young's modulus 18% low and 21% (29 cases); index 1% high and 3% (34 cases); dielectric constant κ 3% low and 37% (76 cases); Tauc gap 13% low and 23% (31 cases, and 1 with no value). Over amorphous materials of all sorts, they were 1% high and 2% for 50 bond lengths, and 1% high and 13% for 53 coordination numbers. No formation energy or thermal conductivity was compared.", "properties": {"density": {"bar": "met", "least_change_taken_as_resolved": "12%"}, "Young's modulus": {"bar": "missed, with an error in a change of 21% (23% among films), against a bar of 11% and 64% for predicting no change", "least_change_taken_as_resolved": "26%"}, "refractive index": {"bar": "missed, with an error in a change of 4.1% among films, against a bar of 3.5% and 19% for predicting no change", "least_change_taken_as_resolved": "7%"}, "dielectric constant κ": {"bar": "missed, with an error in a change of 37% (45% among films), against a bar of 15% and 90% for predicting no change", "least_change_taken_as_resolved": "57%"}, "Tauc gap": {"bar": "missed, with an error in a change of 23%, against a bar of 9% and 39% for predicting no change", "least_change_taken_as_resolved": "26%"}, "mean bond length": {"bar": "missed, with an error in a change of 2.7% among films, against a bar of 2% and 22% for predicting no change", "least_change_taken_as_resolved": "4%"}, "mean coordination number": {"bar": "missed, with an error in a change of 13% (15% among films), against a bar of 10% and 69% for predicting no change", "least_change_taken_as_resolved": "17%"}}}, "atoms_in_the_cell": {"Ge": 18, "O": 66, "Ta": 12}, "density_g_per_cm3": 5.319, "youngs_modulus_gpa": 67.71, "mean_coordination": 4.733, "mean_bond_length_angstrom": 1.845, "formation_energy_ev_per_atom": -2.279, "bulk_modulus_gpa": 44.579, "shear_modulus_gpa": 27.152, "failures": [], "structure_from_the_learned_potential": {"cubic_cell_side_angstrom": 11.337, "positions_angstrom": {"Ge": [[9.156, 11.177, 2.938], [9.277, 9.897, 5.872], [6.74, 8.785, 4.231], [6.974, 6.985, 1.882], [0.54, 1.413, 6.335], [10.87, 0.326, 0.56], [4.173, 7.576, 3.177], [3.016, 1.821, 8.167], [2.732, 0.677, 3.139], [4.665, 0.654, 5.725], [7.293, 2.147, 4.249], [3.364, 7.484, 9.535], [8.902, 1.538, 7.147], [0.64, 3.309, 0.73], [0.77, 8.155, 5.737], [11.051, 5.122, 9.443], [6.637, 7.647, 10.091], [0.9, 2.997, 3.769]], "O": [[5.547, 5.122, 5.337], [0.468, 1.468, 4.599], [4.598, 5.297, 9.051], [7.67, 7.577, 3.362], [5.227, 6.991, 1.947], [0.851, 4.688, 8.175], [7.571, 0.645, 3.227], [7.501, 9.112, 9.619], [0.472, 1.674, 0.037], [0.885, 7.739, 1.012], [6.082, 9.904, 3.077], [9.408, 11.305, 10.939], [3.44, 2.99, 9.343], [2.703, 6.184, 10.509], [9.467, 4.796, 8.786], [2.055, 2.152, 2.581], [4.084, 0.226, 2.089], [10.219, 0.915, 2.097], [8.05, 2.414, 8.385], [7.638, 9.317, 5.58], [9.853, 10.761, 4.444], [1.859, 2.488, 6.956], [6.578, 4.575, 7.663], [7.244, 6.099, 9.689], [2.407, 3.731, 4.572], [2.164, 8.743, 9.907], [8.403, 2.111, 5.548], [1.526, 10.79, 3.005], [7.495, 5.405, 1.518], [4.978, 3.96, 2.794], [3.112, 8.698, 2.424], [2.257, 3.814, 0.371], [5.134, 10.328, 5.86], [5.003, 4.431, 0.333], [5.668, 7.446, 6.996], [3.425, 7.188, 7.799], [8.961, 11.099, 7.135], [9.729, 8.539, 11.124], [6.522, 10.673, 0.365], [0.351, 10.109, 0.83], [3.391, 4.865, 6.473], [3.172, 0.705, 4.831], [11.009, 4.298, 10.969], [0.065, 3.701, 2.357], [4.933, 7.992, 10.141], [7.347, 3.594, 10.896], [6.2, 1.87, 1.347], [4.475, 1.434, 7.271], [10.563, 2.05, 7.293], [1.086, 8.613, 7.404], [0.537, 8.319, 3.915], [0.973, 6.393, 5.873], [5.636, 1.776, 4.734], [0.84, 11.109, 6.81], [2.221, 0.543, 8.989], [0.087, 10.005, 9.573], [11.285, 6.835, 9.697], [3.307, 6.167, 3.711], [2.687, 8.513, 5.427], [7.223, 7.995, 0.47], [10.323, 8.546, 6.029], [0.123, 3.92, 5.214], [5.145, 8.033, 4.592], [3.476, 9.824, 7.864], [8.672, 9.902, 1.873], [7.506, 3.375, 3.087]], "Ta": [[4.126, 4.581, 4.279], [3.577, 4.472, 10.515], [4.159, 8.729, 6.542], [5.046, 5.668, 7.247], [8.313, 9.795, 11.246], [1.55, 10.154, 8.369], [1.414, 4.674, 6.35], [7.724, 4.221, 9.144], [6.498, 3.761, 1.374], [0.216, 8.399, 10.691], [5.944, 0.091, 1.918], [1.268, 9.037, 2.393]]}}, "structure_relaxed_by_dft": {"cubic_cell_side_angstrom": 11.228, "positions_angstrom": {"Ge": [[8.954, 11.204, 2.915], [9.178, 9.723, 5.744], [6.627, 8.737, 4.108], [6.969, 6.951, 1.746], [0.558, 1.343, 6.301], [10.691, 0.375, 0.487], [4.14, 7.38, 3.13], [2.985, 1.773, 8.185], [2.819, 0.771, 3.047], [4.638, 0.729, 5.721], [7.234, 2.252, 4.346], [3.266, 7.376, 9.397], [8.862, 1.491, 7.123], [0.619, 3.305, 0.798], [0.783, 8.04, 5.704], [10.96, 5.074, 9.382], [6.525, 7.57, 9.827], [0.808, 2.96, 3.779]], "O": [[5.542, 5.162, 5.231], [0.374, 1.403, 4.568], [4.576, 5.224, 8.994], [7.674, 7.672, 3.17], [5.235, 6.81, 1.921], [0.953, 4.648, 8.196], [7.388, 0.652, 3.485], [7.416, 9.018, 9.294], [0.437, 1.714, 0.003], [0.799, 7.653, 1.015], [5.816, 9.789, 2.985], [9.249, 0.06, 10.7], [3.451, 2.898, 9.383], [2.632, 6.094, 10.409], [9.429, 4.661, 8.636], [1.927, 2.15, 2.524], [4.245, 0.518, 2.053], [10.029, 0.994, 2.03], [7.958, 2.272, 8.378], [7.516, 9.196, 5.495], [9.757, 10.424, 4.211], [1.875, 2.426, 6.927], [6.51, 4.399, 7.533], [7.196, 6.036, 9.484], [2.326, 3.679, 4.557], [2.078, 8.633, 9.846], [8.464, 2.177, 5.544], [1.737, 10.664, 2.954], [7.559, 5.374, 1.448], [5.007, 3.735, 2.782], [3.069, 8.46, 2.334], [2.246, 3.815, 0.464], [5.075, 10.271, 5.768], [5.04, 4.362, 0.386], [5.648, 7.386, 7.017], [3.35, 7.049, 7.657], [8.886, 10.951, 6.983], [9.508, 8.578, 11.136], [6.24, 10.572, 0.048], [0.258, 10.057, 0.881], [3.455, 4.649, 6.42], [3.193, 0.885, 4.761], [10.888, 4.335, 10.945], [11.197, 3.707, 2.397], [4.834, 7.942, 9.967], [7.377, 3.575, 10.789], [6.57, 1.799, 1.287], [4.445, 1.326, 7.344], [10.531, 1.923, 7.375], [1.04, 8.465, 7.393], [0.54, 8.23, 3.893], [1.027, 6.285, 5.811], [5.588, 2.07, 4.984], [0.913, 10.918, 6.691], [2.125, 0.525, 8.984], [0.023, 9.954, 9.516], [11.021, 6.813, 9.594], [3.32, 5.94, 3.653], [2.663, 8.421, 5.385], [7.065, 7.976, 0.319], [10.212, 8.378, 5.987], [0.068, 3.829, 5.285], [5.099, 7.889, 4.552], [3.451, 9.696, 7.828], [8.069, 10.261, 1.703], [7.538, 3.435, 3.148]], "Ta": [[4.152, 4.375, 4.285], [3.579, 4.417, 10.493], [4.156, 8.645, 6.477], [5.048, 5.573, 7.178], [8.074, 9.816, 10.913], [1.524, 10.02, 8.333], [1.437, 4.573, 6.33], [7.684, 4.123, 9.035], [6.561, 3.714, 1.41], [0.092, 8.346, 10.629], [6.053, 0.04, 1.754], [1.254, 8.956, 2.377]]}}, "run_times": ["melt and quench on the learned potential PET-MAD-S 1.6 (with VASP's single points, to correct its pressure), 6 runs (96 to 99 atoms): 6,059 to 8,557 s each on 4 vCPUs (AMD EPYC, Intel Xeon).", "r²SCAN+rVV10 relaxation in VASP, 6 runs (96 to 99 atoms): 685 to 2,013 s each on 16 vCPUs (AMD EPYC, Intel Xeon).", "r²SCAN response to a field in VASP, 4 runs (96 to 99 atoms): 2,676 to 3,212 s each on 16 vCPUs (AMD EPYC).", "r²SCAN+rVV10 force constants in VASP, 4 runs (96 to 99 atoms): 918 to 1,197 s each on 16 vCPUs (AMD EPYC, Intel Xeon).", "r²SCAN+rVV10 elastic constants in VASP, 6 runs (96 to 99 atoms): 1,663 to 2,878 s each on 16 vCPUs (AMD EPYC, Intel Xeon).", "HSE06 levels in VASP, 4 runs (96 to 99 atoms): 217 to 373 s each on 16 vCPUs (AMD EPYC).", "r²SCAN optical spectrum in VASP, 4 runs (96 to 99 atoms): 687 to 1,211 s each on 16 vCPUs (AMD EPYC).", "r²SCAN response to a field in VASP (again, by damped steps, as the Born charges had missed their sum rule) (96 atoms): 3,639 s on 16 vCPUs (AMD EPYC)."]}